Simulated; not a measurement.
{"formula": "Cs3AuSe", "space_group": "P2_1/m", "property": "relaxed structure and formation energy", "method": {"name": "r²SCAN+rVV10", "program": "our DFT code"}, "notes": ["DFT took every step of the relaxation. No distortion of lower symmetry was looked for, except any that an order of spins or orbitals brings, so the crystal may be unstable against one.", "The values with spin–orbit coupling rest on a further run, with no atom moved. All the others leave it out. In our tests on six compounds, our DFT code and VASP differed by 0.01 eV per atom on average in the coupling's effect on the formation energy.", "The hull is built from a list of measured and predicted phases of these elements, in the same method. Most of those were relaxed by a learned potential and then loosely by DFT, which in a few left the potential's cell as it was.", "In our tests the cohesive energies of 22 transition metals missed by 0.4 eV per atom on average, and a compound carries its elements' errors in proportion.", "A label such as Cs1 counts that element's sites, in the structure's order.", "The formation energy is relative to bcc Cs, fcc Au and trigonal Se."], "caution": "Some of these results are doubtful; see the notes after them.", "values": {"formation_energy_eV_per_atom": -0.904, "energy_above_hull_meV_per_atom": 16, "cohesive_energy_eV_per_atom": 2.67, "band_gap_eV": 0.93, "gap_is_direct": false, "least_direct_gap_eV": 1.06, "density_g_per_cm3": 5.47, "volume_Å3_per_atom": 40.98, "magnetic_order": "none", "formation_energy_with_spin_orbit_eV_per_atom": -0.891, "band_gap_with_spin_orbit_eV": 0.94, "least_direct_gap_with_spin_orbit_eV": 1.07, "dimensions_of_bonding": 3, "is_polar": false, "nearest_neighbours_Å": {"Au–Au": 2.84, "Cs–Au": 3.41, "Cs–Se": 3.52}, "neighbours": {"Cs1": "3 Au (1 at 3.42 and 2 at 3.85 Å), 3 Se (2 at 3.64 and 1 at 3.90 Å) and 7 Cs at 4.16 to 4.42 Å", "Cs2": "1 Au at 3.41 Å, 3 Se (2 at 3.52 and 1 at 3.63 Å) and 8 Cs at 3.86 to 4.34 Å", "Cs3": "3 Au (1 at 3.49 and 2 at 3.84 Å), 3 Se (1 at 3.66 and 2 at 3.80 Å) and 7 Cs at 4.20 to 4.42 Å", "Au": "2 Au at 2.84 Å (134° apart) and 7 Cs at 3.41 to 3.85 Å", "Se": "9 Cs at 3.52 to 3.90 Å"}, "lowest_mixture_of_other_formulas": [{"formula": "Cs2Se", "space_group": "Pnma", "share_of_atoms": 0.6, "formation_energy_eV_per_atom": -1.319, "structure_is_from": "the Materials Project"}, {"formula": "CsAu", "space_group": "Cmcm", "share_of_atoms": 0.4, "formation_energy_eV_per_atom": -0.321, "structure_is_from": "Alexandria"}], "energy_above_that_mixture_meV_per_atom": 16}, "structure": {"cell": {"a": 9.063, "b": 5.224, "c": 9.439, "beta": 113.51}, "sites": [["Cs", "2e", 0.0601, 0.25, 0.1999], ["Cs", "2e", 0.3293, 0.25, 0.9301], ["Cs", "2e", 0.631, 0.25, 0.4196], ["Au", "2e", 0.0497, 0.25, 0.5583], ["Se", "2e", 0.6698, 0.25, 0.8204]], "relaxed_in": "r²SCAN+rVV10", "before_relaxation": {"source": "a calculated one from the Alexandria database", "space_group": "P-1", "cell": {"a": 5.822, "b": 9.212, "c": 9.855, "alpha": 83.38, "beta": 88.4, "gamma": 88.53}, "sites": [["Cs", "2i", 0.2089, 0.2208, 0.4437], ["Cs", "2i", 0.2481, 0.8527, 0.098], ["Cs", "2i", 0.2636, 0.5347, 0.8203], ["Au", "2i", 0.318, 0.6117, 0.4371], ["Se", "2i", 0.2436, 0.2422, 0.0936]]}}, "notes_on_the_results": {"notes": ["The crystal's relaxation began in space group P-1 with 10 atoms in the primitive cell, and ended within 0.03 Å of the higher symmetry of space group P2_1/m.", "Started from a learned potential's guess instead, DFT relaxes the crystal into another form, which isn't clearly lower.", "The CsAu in the mixture lies 4 meV per atom below a measured form, which is in space group Pm-3m (COD 1517937).", "No other structure of this formula was found to lie lower.", "No moments survive from a start with parallel spins.", "The band gap is indirect, from the zone-boundary point k = (0.5, 0, 0) to the zone-boundary point k = (0.5, 0, −0.5). The least direct gap lies at the zone-boundary point k = (0.5, 0, −0.5). Here k is in the reciprocal axes of the conventional cell.", "At its size, the gap in r²SCAN+rVV10 is typically 20 to 40% too narrow, by our tests, and can be under half the real one."], "on_the_method": {"known_error": "On compounds with a large volume per atom in our tests, it missed measured formation enthalpies by 0.06 eV per atom and volumes by 1.7% on average. Its competing phases and elements may have used any of our builds. Put on one zero, their energies agreed within 0.13 meV per atom in nine of ten, but about one magnetic run in fifty ended in another state."}}, "run_times": {"relaxation_and_ground_state": ["The learned potential PET-MAD, first guess at the structure, which DFT may not use (10 atoms): 11 s on 4 vCPUs (AMD EPYC).", "Our DFT code, r²SCAN+rVV10 single point, 2 runs (10 atoms): 23 s (36 k-points) and 28 s (18 k-points, spin-polarised) on 4 vCPUs (Intel Xeon).", "Our DFT code, r²SCAN+rVV10 single point (10 atoms, 20 k-points, spin-polarised): 17 s on 16 vCPUs (Intel Xeon).", "Our DFT code, r²SCAN+rVV10 relaxation, 8 runs (10 atoms): from 10 s (30 k-points, 2 steps) to 20 s (30 k-points, 7 steps) on 16 vCPUs (Intel Xeon), summing to 2.0 min.", "Our DFT code, r²SCAN+rVV10 single point with band energies, 3 runs (10 atoms, 54 k-points): from 9 s (bands at 30 k-points) to 22 s (bands at 185 k-points) on 16 vCPUs (Intel Xeon), summing to 48 s.", "Our DFT code, r²SCAN+rVV10+SOC single point with band energies (10 atoms, 36 k-points, bands at 14 k-points): 40 s on 16 vCPUs (Intel Xeon).", "Together these used 64 vCPU-minutes."]}}